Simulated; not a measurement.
{"title": "Dissociative adsorption, on bare Ir(111): BCl₃ dissociates at its bond to Cl", "sort": "dissociative adsorption", "process": "Steps of this sort occur in chemical vapour and atomic layer deposition. These molecules and this surface are one of many combinations that were calculated for comparison, and need not be a working process.", "equation": "BCl₃ → BCl₂* + Cl*", "notation": "A star marks what is bound to the surface.", "surface": "bare Ir(111)", "molecules": ["BCl₃, boron trichloride"], "series": [{"series": "on several surfaces: BCl₃ dissociates at its bond to Cl", "what_changes": "the surface", "here": "bare Ir(111)"}, {"series": "on bare Ir(111): MCl₃ dissociates at its bond to Cl", "what_changes": "the central atom M", "here": "B"}, {"series": "on bare Ir(111): BL₃ dissociates at its bond to L", "what_changes": "the ligand L", "here": "Cl"}], "method": {"slab": "The slab was cut from the bulk crystal, with 4 atomic layers. The lowest 2 are held at the bulk's places. The cell has r²SCAN+rVV10's own lattice constants. For this record DFT relaxed all but the 32 held atoms of the slab's 64 (Ir₆₄), in a periodic cell of 10.84 by 10.84 Å at 120° (1.02 nm²) that is 22.5 Å high.", "dft": "Plane-wave PAW DFT in our DFT code, with a cutoff of 570 eV (around which the plane waves fade out), a 3×3 mesh of k-points shifted from Γ by 0.5 and 0.5 of a step, Gaussian smearing of 0.2 eV and a dipole correction. Each gas is one molecule in a box, at the same cutoff. Structures were converged on r²SCAN+rVV10's own forces, to 0.03 eV/Å unless a doubt says otherwise, by our optimiser, in which a learned potential only chooses the next point. Each energy is then a single point with a search for lower electronic states, magnetic ones included. The values in rev-vdW-DF2 and RPBE are such single points on r²SCAN+rVV10's structures, and not those methods' own minima or saddles. RPBE has no dispersion term, so can put a state that dispersion binds, as it does a large adsorbed molecule, far too high.", "search": "Paths were searched with the potential PET-MAD (PET-MAD-S 1.6, learned from r²SCAN without spin), with D3(BJ) added. From 4 choices of reacting atoms it relaxed 202 poses with the bonds half made, tried to climb from 14 of them to saddles, and drove the bonds from 20 other starts, and found 31 paths, repeats included. The choices were of these sorts: over one Ir atom; with the molecule's B brought to an Ir atom bonded to nine Ir, and its Cl to an Ir atom bonded to nine Ir. A second learned potential made 134 further searches for saddles and relaxed 200 poses of the adsorbed gas. 8 of the lowest paths were then tried in DFT. The record gives one that runs downhill from the gas if there is one, and otherwise the lowest, preferring those without side reactions. Each saddle has a negative curvature in DFT, and was followed down on both sides. A lower path, or another reaction altogether, may exist. Any barrier between the gas and the path's start wasn't searched for in DFT.", "zero_point_terms": "They are harmonic, from the vibrations of 5 atoms at and around the reacting bonds, with all the others held. Each is for r²SCAN+rVV10's own states, and needn't suit a method whose value is between others.", "warnings": "The optimiser's points go through the program's interface for dynamics, which can warn of a trajectory's energy whenever the search jumps to an unrelated structure. A real change of electronic state at a given structure shows against its single point, and is then listed as a doubt."}, "known_errors": ["This sort of step missed our check against measurements. Against 10 barriers from the gas to the dissociation of H₂, CH₄ and NH₃ on elemental metals, derived from experiments, r²SCAN+rVV10 was off by 0.34 eV on average (55% of their mean size), and too low in 9. Of 24 differences over 0.3 eV between those cases, r²SCAN+rVV10 had the right sign in 24, and was off by 0.26 eV (35%) on average. Most of the references are for a rigid face, where ours relaxes. That of H₂ on Ru is on the way in from the gas, where ours is a later saddle. No precursor was checked.", "In 97 random steps of this kind, searched with one potential, a second search with twice the tries found a path more than 0.1 eV lower, or one with no barrier, in 16, where barriers averaged 0.9 eV. Three slower ones hadn't ended, and neither search can find a mechanism that wasn't among its routes.", "On our structures, mostly of non-metals, VASP's single points repeated 133 of r²SCAN+rVV10's barriers to 0.008 eV on average (1% of their mean size), and 159 reaction energies to 0.012 eV (1%). A finer k-mesh moved such values by under 0.01 eV on average (under 1%), and by 0.17 eV at most.", "Energies are electronic ones, extrapolated to no smearing, with no zero-point, thermal or entropy terms and no spin–orbit coupling. They hold for this slab and coverage, and the slab's size wasn't varied for this case."], "reacting_bonds": {"site_and_mechanism": "over one Ir atom (as the search began, since a pair that it drew together doesn't meet on the path)", "bonds_to_break": ["B65–Cl67"], "pairs_that_the_search_drew_together": ["B65–Ir52", "Cl67–Ir52"]}, "outcome": "One saddle was found on the path.", "values": [{"quantity": "barrier", "definition": "The energy of the saddle less that of the path's start.", "eV": {"r²SCAN+rVV10": 0.08, "rev-vdW-DF2": 0.09, "RPBE": 0.09}, "agreement": "The slab's 2 methods with dispersion span 0.01 eV.", "zero_point_term_to_add_eV": {"r²SCAN+rVV10": -0.01}}, {"quantity": "saddle's energy from the gas", "definition": "The energy of the saddle less that of the reactants apart. It's negative where the saddle lies below the gas's level.", "eV": {"r²SCAN+rVV10": -1.29, "rev-vdW-DF2": -0.97, "RPBE": 0.3}, "agreement": "The slab's 2 methods with dispersion agree on the sign, and span 0.32 eV, or 25% of r²SCAN+rVV10's value. RPBE, without dispersion, has the opposite sign to r²SCAN+rVV10.", "zero_point_term_to_add_eV": {"r²SCAN+rVV10": -0.02}}, {"quantity": "reverse barrier", "definition": "The energy of the saddle less that of the path's end.", "eV": {"r²SCAN+rVV10": 0.42, "rev-vdW-DF2": 0.33, "RPBE": 0.32}, "agreement": "The slab's 2 methods with dispersion span 0.09 eV, or 21% of r²SCAN+rVV10's value.", "zero_point_term_to_add_eV": {"r²SCAN+rVV10": -0.01}}, {"quantity": "largest rise", "definition": "Each method's own largest rise from one state to a later one, between the reactants and the products, among the states that it calculated. In r²SCAN+rVV10 it's from the path's start to the saddle.", "eV": {"r²SCAN+rVV10": 0.08, "rev-vdW-DF2": 0.09, "RPBE": 0.3}, "agreement": "The slab's 2 methods with dispersion span 0.01 eV.", "zero_point_term_to_add_eV": {"r²SCAN+rVV10": -0.01}}, {"quantity": "adsorption energy", "definition": "The energy of the path's start less that of the reactants apart. It's negative where the gas binds, before it reacts. Only places near the reacting sites were searched.", "eV": {"r²SCAN+rVV10": -1.37, "rev-vdW-DF2": -1.07, "RPBE": 0.21}, "agreement": "The slab's 2 methods with dispersion agree on the sign, and span 0.30 eV, or 22% of r²SCAN+rVV10's value. RPBE, without dispersion, has the opposite sign to r²SCAN+rVV10.", "zero_point_term_to_add_eV": {"r²SCAN+rVV10": -0.01}}, {"quantity": "reaction energy", "definition": "The energy of the path's end less that of the reactants apart. It's negative where the step releases energy. The product is the minimum in which this path ends, and may not be the lowest.", "eV": {"r²SCAN+rVV10": -1.71, "rev-vdW-DF2": -1.31, "RPBE": -0.02}, "agreement": "The slab's 2 methods with dispersion agree on the sign, and span 0.40 eV, or 23% of r²SCAN+rVV10's value.", "zero_point_term_to_add_eV": {"r²SCAN+rVV10": -0.01}}, {"quantity": "reaction energy to the lowest product found", "definition": "The same equation's energy, to the lowest product of a separate search over sites and conformers, which a learned potential proposed and DFT relaxed. No path to that product was calculated. This case's series take this value. Its route or site, before it relaxed: with the molecule's B brought to an Ir atom bonded to nine Ir, and its Cl to an Ir atom bonded to nine Ir. In it B65 is bonded to Cl68, Cl66, Ir52 and Ir49; Cl67 is bonded to Ir62, Ir51 and Ir63.", "eV": {"r²SCAN+rVV10": -1.92, "rev-vdW-DF2": -1.51, "RPBE": -0.13}, "agreement": "The slab's 2 methods with dispersion agree on the sign, and span 0.41 eV, or 21% of r²SCAN+rVV10's value. RPBE, without dispersion, has the same sign as r²SCAN+rVV10."}], "rate_constants": {"about": "log₁₀ of rates in s⁻¹ over one saddle at one site, by harmonic transition-state theory. Each takes its method's energies, and r²SCAN+rVV10's quantum vibrations of the atoms that the zero-point terms cover, with those under 50 cm⁻¹ raised to that. The spread is that of the methods with dispersion. It isn't the whole error, since tunnelling, other paths, anharmonic motion and the other atoms' entropy are left out. None is given where a barrier is too low for the theory, or from a molecule that the method binds by under 3kT. They haven't been checked against measurements, and aren't rates of growth or etching.", "tables": [{"of": "From the path's start over the saddle. The molecule can desorb instead, so this doesn't rank gases by how readily they react.", "rates": [{"celsius": 100, "log10_per_second": {"r²SCAN+rVV10": 11.9, "rev-vdW-DF2": 11.7, "RPBE": null}, "spread_in_decades": 0.2}, {"celsius": 200, "log10_per_second": {"r²SCAN+rVV10": null, "rev-vdW-DF2": 12.0, "RPBE": null}}]}, {"of": "Backwards from the path's end over the saddle.", "rates": [{"celsius": 100, "log10_per_second": {"r²SCAN+rVV10": 7.0, "rev-vdW-DF2": 8.2, "RPBE": 8.3}, "spread_in_decades": 1.2}, {"celsius": 200, "log10_per_second": {"r²SCAN+rVV10": 8.2, "rev-vdW-DF2": 9.1, "RPBE": 9.2}, "spread_in_decades": 0.9}, {"celsius": 300, "log10_per_second": {"r²SCAN+rVV10": 8.9, "rev-vdW-DF2": 9.8, "RPBE": 9.8}, "spread_in_decades": 0.9}, {"celsius": 400, "log10_per_second": {"r²SCAN+rVV10": 9.5, "rev-vdW-DF2": 10.2, "RPBE": 10.2}, "spread_in_decades": 0.7}]}]}, "notes": ["In the potential, 1 of the 31 paths that were found reached the product with no saddle."], "states": {"about": "All of these are r²SCAN+rVV10's, unless a key names another method. An atom's number is its place in the cell, and a bonded neighbour is any atom within about 1.3 times the sum of the covalent radii, which at a saddle can be a mere contact. Energies count from the surface before the step, with any arriving gas far away. An imaginary wavenumber is from DFT's curvature along a direction that the optimiser's model gave, so its size is a lower limit. Where a molecule has no bound empty level, its LUMO is a state of its box. A d band's centre is taken from 10 eV below the Fermi level to 5 eV above. The dipole is the whole cell's, and is positive where its positive end is on top.", "in_order": [{"state": "the surface before the step", "is": "a minimum", "bonded_neighbours_Å": {"Ir52": "9 Ir at 2.68 to 2.71"}, "bader_charges_e": {"Ir52": -0.07}, "work_function_eV": 5.63, "d_band_centres_from_the_fermi_level_eV": {"Ir52": -2.39}, "dipole_e_Å": 0.01}, {"state": "the arriving gas", "is": "a molecule of BCl₃", "lengths_Å": {"B65–Cl67": 1.74}, "bonded_neighbours_Å": {"B65": "Cl66 1.74, Cl67 1.74, Cl68 1.74", "Cl67": "B65 1.74"}, "bader_charges_e": {"B65": 2.12, "Cl67": -0.71}, "homo_lumo_gap_eV": {"r²SCAN+rVV10": 5.6}}, {"state": "the path's start", "is": "a minimum", "energy_eV": -1.37, "lengths_Å": {"B65–Cl67": 1.97, "B65–Ir52": 3.07, "Cl67–Ir52": 2.42}, "bonded_neighbours_Å": {"Ir52": "Cl67 2.42, 9 Ir at 2.68 to 2.79", "B65": "Cl68 1.78, Cl67 1.97, Cl66 1.97, Ir51 2.12", "Cl67": "B65 1.97, Ir52 2.42"}, "bader_charges_e": {"Ir52": 0.09, "B65": 1.5, "Cl67": -0.52, "sum over the atoms from the gas": -0.25}, "work_function_eV": 5.65, "dipole_e_Å": 0.0, "other_bonds_since_the_reactants": "Ir51–B65 and Ir63–Cl66 formed"}, {"state": "the saddle", "is": "a saddle", "energy_eV": -1.29, "lengths_Å": {"B65–Cl67": 2.41, "B65–Ir52": 3.21, "Cl67–Ir52": 2.36}, "imaginary_wavenumber_per_cm": 194, "bonded_neighbours_Å": {"Ir52": "Cl67 2.36, 9 Ir at 2.69 to 2.79", "B65": "Cl68 1.75, Cl66 1.91, Ir51 2.05", "Cl67": "Ir52 2.36"}, "bader_charges_e": {"Ir52": 0.12, "B65": 1.43, "Cl67": -0.43, "sum over the atoms from the gas": -0.28}, "work_function_eV": 5.65, "dipole_e_Å": 0.0, "other_bonds_since_the_reactants": "Ir51–B65 and Ir63–Cl66 formed"}, {"state": "the path's end", "is": "a minimum", "energy_eV": -1.71, "lengths_Å": {"B65–Cl67": 4.05, "B65–Ir52": 3.29, "Cl67–Ir52": 2.49}, "bonded_neighbours_Å": {"Ir52": "Cl67 2.49, 9 Ir at 2.63 to 2.76", "B65": "Cl68 1.74, Cl66 1.87, Ir51 1.99", "Cl67": "Ir52 2.49, Ir49 2.50, Ir53 2.50"}, "bader_charges_e": {"Ir52": 0.05, "B65": 1.42, "Cl67": -0.37, "sum over the atoms from the gas": -0.26}, "work_function_eV": 5.32, "dipole_e_Å": 0.18, "other_bonds_since_the_reactants": "Ir49–Cl67, Ir51–B65, Ir53–Cl67 and Ir63–Cl66 formed"}]}, "structures": {"about": "Positions in Å of the reacting groups and the atoms that hold them, with the vacuum along +z. The slab is periodic in its plane, so two bonded atoms may be printed a cell apart. The minima and saddles are r²SCAN+rVV10's.", "the path's start": "Ir49 -0.02 6.29 12.56; Ir51 2.71 1.57 12.69; Ir52 1.36 3.96 12.62; Ir53 2.72 6.29 12.55; Ir63 -0.03 1.54 12.62; B65 2.19 1.87 14.72; Cl66 0.35 1.20 14.99; Cl67 1.85 3.79 14.99; Cl68 3.26 1.25 15.99", "the saddle": "Ir49 -0.02 6.29 12.56; Ir51 2.71 1.56 12.70; Ir52 1.37 3.96 12.62; Ir53 2.72 6.29 12.55; Ir63 -0.03 1.54 12.63; B65 2.23 1.65 14.69; Cl66 0.39 1.27 15.02; Cl67 1.83 4.02 14.94; Cl68 3.27 1.28 16.05", "the path's end": "Ir49 -0.05 6.29 12.59; Ir51 2.72 1.55 12.71; Ir52 1.35 3.91 12.57; Ir53 2.75 6.29 12.59; Ir63 -0.02 1.56 12.62; B65 2.28 1.54 14.65; Cl66 0.46 1.55 15.08; Cl67 1.35 5.48 14.50; Cl68 3.31 1.54 16.06"}, "run_times": ["search for the step's paths with the learned potential PET-MAD and D3(BJ) (68 atoms): 2,247 s on 16 vCPUs (AMD EPYC).", "first guesses at the step's saddles with the learned potential PET-MAD and D3(BJ) (68 atoms): 116 s on 16 vCPUs (Intel Xeon).", "searches for saddles and their ends with a learned potential, and not DFT, 3 runs (68 atoms): 7 to 152 s each on one shared H100.", "turning groups about their bonds, with no energies: 2 s on 4 vCPUs (AMD EPYC).", "relaxations with a learned potential, and not DFT, 2 runs (68 atoms): 16 to 39 s each on one shared H100.", "checks of the proposed structures with the learned potential PET-MAD and D3(BJ), 2 runs (68 atoms): 23 to 82 s each on 8 vCPUs (AMD EPYC).", "r²SCAN+rVV10 relaxation in our DFT code, with the learned potential PET-MAD choosing the steps, 9 runs (64 to 68 atoms): 104 to 494 s each on 16 vCPUs (AMD EPYC, Intel Xeon).", "r²SCAN+rVV10 single point in our DFT code, with a search for lower electronic states, 12 runs (64 to 68 atoms): 474 to 2,171 s each on 16 vCPUs (AMD EPYC, Intel Xeon).", "r²SCAN+rVV10 relaxation of a molecule in our DFT code, with the learned potential PET-MAD choosing the steps (4 atoms): 27 s on 8 vCPUs (Intel Xeon).", "r²SCAN+rVV10 single point of a molecule in our DFT code, with a search for lower electronic states (4 atoms): 40 s on 8 vCPUs (Intel Xeon).", "r²SCAN+rVV10 search for saddles and their ends in our DFT code, with the learned potential PET-MAD choosing the steps (68 atoms): 4,706 s on 16 vCPUs (AMD EPYC).", "search for the lowest product with the learned potential PET-MAD and D3(BJ) (68 atoms): 270 s on 16 vCPUs (AMD EPYC).", "rev-vdW-DF2 single point in our DFT code, with a search for lower electronic states, 2 runs (64 to 68 atoms): 271 to 1,013 s each on 16 vCPUs (AMD EPYC, Intel Xeon).", "RPBE single point in our DFT code, with a search for lower electronic states, 2 runs (64 to 68 atoms): 297 to 750 s each on 16 vCPUs (AMD EPYC, Intel Xeon).", "rev-vdW-DF2 single point of a molecule in our DFT code, with a search for lower electronic states (4 atoms): 40 s on 8 vCPUs (Intel Xeon).", "RPBE single point of a molecule in our DFT code, with a search for lower electronic states (4 atoms): 21 s on 8 vCPUs (Intel Xeon).", "rev-vdW-DF2 single points on 3 structures in our DFT code, with a search for lower electronic states (68 atoms): 2,839 s on 16 vCPUs (Intel Xeon).", "RPBE single points on 3 structures in our DFT code, with a search for lower electronic states (68 atoms): 1,815 s on 16 vCPUs (Intel Xeon).", "r²SCAN+rVV10 force constants by finite differences in our DFT code, 4 runs (64 to 68 atoms): 224 to 1,371 s each on 16 vCPUs (AMD EPYC).", "r²SCAN+rVV10 force constants by finite differences in our DFT code (4 atoms): 176 s on 8 vCPUs (Intel Xeon)."]}